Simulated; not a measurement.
{"formula": "SrSn2P2", "space_group": "P-3m1", "property": "band gap", "method": {"name": "HSE06, without phonons or spin–orbit coupling, but for the values that name the coupling", "program": "dft", "known_error": "In our tests on 27 semiconductors to which it gave under 1 eV, HSE06 missed the measured gap by 0.2 eV on average."}, "notes": ["The change that spin–orbit coupling makes to the gap is from HSE06 made self-consistent with it."], "caution": "The crystal's structure or ground state is in some doubt; see the notes after the results.", "values": {"band_gap_eV": 0.13, "gap_type": "indirect", "valence_top_at": "Γ", "conduction_bottom_at": "K", "least_direct_gap_eV": 0.67, "least_direct_gap_at": "Γ", "band_gap_with_spin_orbit_eV": 0.13, "least_direct_gap_with_spin_orbit_eV": 0.65}, "structure": {"cell": {"a": 4.019, "c": 9.739}, "sites": [["Sr", "1a", 0, 0, 0], ["Sn", "2d", "1/3", "2/3", 0.3437], ["P", "2d", "1/3", "2/3", 0.7975]], "relaxed_in": "r²SCAN+rVV10", "starting_structure": "a calculated one from the Open Quantum Materials Database"}, "ground_state": {"method": "r²SCAN+rVV10", "program": "dft", "energy_above_hull_meV_per_atom": 38, "band_gap_eV": 0.0, "band_gap_with_spin_orbit_eV": 0.0, "magnetic_order": "none"}, "notes_on_the_results": {"notes": ["The remaining notes are on the crystal's structure and ground state.", "The crystal lies 38 meV per atom above another structure of this formula, one built by analogy with a form of SrSn₂As₂, in space group R-3m.", "The ground state's bands, in r²SCAN+rVV10, touch or overlap only slightly, and that functional can close a real gap."]}, "run_times": {"this_property": ["HSE06 single point with band energies, 2 runs (5 atoms, 144 k-points): 15 s (bands at 2 k-points) and 18 s (bands at 3 k-points) on 16 vCPUs (AMD EPYC).", "HSE06+SOC single point (5 atoms, 144 k-points): 33 s on 16 vCPUs (AMD EPYC).", "HSE06+SOC single point with band energies (5 atoms, 144 k-points, bands at 3 k-points): 1.8 min on 16 vCPUs (AMD EPYC).", "Together these used 46 vCPU-minutes."]}}